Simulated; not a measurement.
{"formula": "Mn3Rh4Ga", "space_group": "I4/mmm", "property": "Bader charges", "method": {"name": "r²SCAN, with Bader's analysis of the density", "program": "our DFT code", "known_error": "In our tests on over 100 crystals, our DFT code's and VASP's mean charges of an element differed by 0.01 e in the median, and by about 0.3 e at most, in perchlorates, where our DFT code's match a calculation with all the electrons."}, "notes": ["A Bader charge is not an oxidation state: in a salt it's usually smaller, and in an alloy it also counts how the atoms share the space.", "Our own script averages the atoms' charges, and gives any maximum of the density on a bond between two like atoms of a non-metal or metalloid to those atoms.", "Electrons between the atoms, as in an electride, count as an atom's unless the density has a maximum there.", "The remaining notes are on the crystal's structure and ground state.", "r²SCAN can give a metal moments that are too large, or that the real one lacks, and can choose the wrong order.", "r²SCAN's large moments on Mn made several metals' volumes over 5% too large in our tests."], "caution": "The crystal's structure or ground state is in some doubt; see the notes after the results.", "values": {"mean_charges_e": {"Mn": 0.84, "Rh": -0.77, "Ga": 0.54}, "mean_basin_volumes_Å3": {"Mn": 10.3, "Rh": 17.1, "Ga": 11.3}}, "structure": {"cell": {"a": 4.243, "c": 12.3}, "sites": [["Mn", "2a", 0, 0, 0], ["Mn", "4e", 0, 0, 0.2501], ["Rh", "8g", 0, 0.5, 0.1226], ["Ga", "2b", 0, 0, 0.5]], "relaxed_in": "r²SCAN", "starting_structure": "a calculated one from the Alexandria database"}, "ground_state": {"method": "r²SCAN", "program": "our DFT code", "energy_above_hull_meV_per_atom": 2, "magnetic_order": "antiferromagnetic"}, "notes_on_the_results": {"notes": ["The remaining notes are on the crystal's structure and ground state.", "In its magnetic order, a distortion strains the crystal by up to 0.4%, which is averaged out in the structure that is given."]}, "run_times": {"this_property": ["Our DFT code, r²SCAN single point with Bader charges (16 atoms, 400 k-points, spin-polarised): 91 s on 16 vCPUs (AMD EPYC)."]}}